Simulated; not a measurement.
{"formula": "CsBaVS4", "space_group": "Pnma", "property": "dielectric response", "method": {"name": "r²SCAN perturbation theory for the field, and r²SCAN+rVV10 finite displacements for the vibrations, at 0 K", "program": "dft", "known_error": "In our tests against measurements, in r²SCAN, electronic permittivities under 5, in transition metals' compounds, were typically 10% off (4 crystals), and static ones under 20 were 4% off (85, mostly measured at room temperature)."}, "notes": ["The indices and the reflectance, at normal incidence, hold well below the gap and above the vibrations, and the polarisability is by Clausius and Mossotti's relation. A single permittivity is a mean over directions, and the single index and the reflectance follow from the mean electronic permittivity. The principal indices are listed lowest first, and the birefringence is their spread.", "Tensors have x along a and y in the plane of a and b, and a Born tensor is that of the atom at its site's listed position, with a row for each direction of the field. An element's sites are numbered in the structure's order.", "The listed frequencies are harmonic, at Γ and transverse, with each degenerate set given once. Stability away from Γ wasn't calculated.", "The remaining notes are on the crystal's structure and ground state.", "The gap in r²SCAN+rVV10 is typically 20 to 30% too narrow, by our tests."], "structure": {"cell": {"a": 11.838, "b": 6.819, "c": 10.017}, "sites": [["Cs", "4c", 0.0657, 0.25, 0.1313], ["Ba", "4c", 0.1524, 0.25, 0.5941], ["V", "4c", 0.3289, 0.25, 0.8802], ["S", "4c", 0.4203, 0.25, 0.0647], ["S", "4c", 0.4395, 0.25, 0.7103], ["S", "8d", 0.2226, -0.0021, 0.8662]], "relaxed_in": "r²SCAN+rVV10", "starting_structure": "a calculated one from the Materials Project"}, "values": {"static_permittivity": 9.64, "electronic_permittivity": 4.64, "ionic_permittivity": 5.0, "refractive_index": 2.15, "principal_refractive_indices": [2.115, 2.138, 2.208], "birefringence": 0.092, "reflectance_below_the_gap": 0.134, "electronic_polarisability_Å3_per_formula_unit": 26.5, "static_permittivity_tensor": [[8.87, 0, 0], [0, 12.3, 0], [0, 0, 7.75]], "electronic_permittivity_tensor": [[4.57, 0, 0], [0, 4.87, 0], [0, 0, 4.47]], "born_charges_e": [{"site": "Cs", "mean": 1.46, "tensor": [[1.43, 0, -0.21], [0, 1.39, 0], [-0.12, 0, 1.57]]}, {"site": "Ba", "mean": 2.47, "tensor": [[2.5, 0, 0.6], [0, 2.47, 0], [0.27, 0, 2.43]]}, {"site": "V", "mean": 2.26, "tensor": [[2.15, 0, -0.05], [0, 2.51, 0], [0.14, 0, 2.13]]}, {"site": "S1", "mean": -1.51, "tensor": [[-1.47, 0, -0.6], [0, -0.98, 0], [-0.95, 0, -2.08]]}, {"site": "S2", "mean": -1.5, "tensor": [[-1.88, 0, 0.72], [0, -0.69, 0], [0.68, 0, -1.92]]}, {"site": "S3", "mean": -1.59, "tensor": [[-1.37, -0.74, -0.22], [-0.9, -2.34, 0.2], [-0.29, 0.13, -1.06]]}], "infrared_active_frequencies_cm-1": [42, 42, 51, 60, 62, 63, 77, 90, 95, 98, 108, 123, 127, 131, 136, 137, 190, 197, 199, 201, 205, 208, 229, 233, 428, 428, 491, 498, 502, 508, 518], "permittivity_that_each_adds": [0.38, 0.1, 1.52, 0.07, 0.39, 0.0, 0.04, 0.49, 0.0, 0.01, 0.39, 0.38, 0.02, 0.14, 0.41, 0.22, 0.03, 0.01, 0.0, 0.0, 0.0, 0.0, 0.02, 0.01, 0.0, 0.0, 0.16, 0.06, 0.04, 0.07, 0.05], "other_optical_frequencies_cm-1": [35, 38, 41, 42, 44, 47, 53, 56, 57, 58, 61, 69, 71, 73, 73, 82, 95, 97, 98, 100, 106, 110, 117, 123, 125, 125, 127, 133, 145, 187, 190, 191, 195, 196, 200, 200, 204, 207, 209, 228, 235, 427, 428, 487, 488, 490, 492, 503, 512, 527], "highest_polar_longitudinal_frequency_cm-1": 530}, "ground_state": {"method": "r²SCAN+rVV10", "program": "dft", "energy_above_hull_meV_per_atom": 0, "magnetic_order": "none"}, "notes_on_the_results": {"notes": ["Of the 5.00 that the ions add to the mean permittivity, 1.52 comes from the vibration at 51 cm⁻¹ (kinetic energy 47% Ba and 45% S), 0.49 from that at 90 cm⁻¹ (50% S, 20% Cs, 16% Ba and 13% V) and 0.41 from that at 136 cm⁻¹ (50% S, 37% Ba and 12% V). The lowest vibration that adds 0.1 or more is at 42 cm⁻¹ (80% Cs and 11% Ba), and adds 0.38. The polar vibrations' mean frequency, weighted by what each adds and taken over inverse squares, is 66 cm⁻¹.", "The lowest optical vibration's kinetic energy is 58% Ba, 18% Cs and 17% S, and the highest one's 50% V and 49% S.", "The structure's symmetry forbids piezoelectricity."]}, "run_times": {"this_property": ["r²SCAN+rVV10 finite-difference Γ-point phonons with their ground state (28 atoms, 24 k-points): 3.6 min on 16 vCPUs (AMD EPYC).", "r²SCAN DFPT permittivity and Born charges with their ground state (28 atoms, 24 k-points, further k-points of its own for the field's response): 52 s on 16 vCPUs (Intel Xeon).", "Together these used 71 vCPU-minutes."]}}